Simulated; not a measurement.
{"step": "MoOCl4* + SiH3* → MoOCl3* + SiH3Cl*", "face": "Mo₅Si₃(110)", "about": "Part of a network of reactions for the thermal atomic layer deposition of Mo5Si3 on itself. The slab was cut from the crystal at rev-vdW-DF2's lattice (a = 9.661, c = 4.905 Å), and is 6.8 Å thick, with its lowest 39% of atoms held and Si outermost. In rev-vdW-DF2 it had the lowest surface energy of 18 endings of 3 low-index faces that aren't polar, each in its smallest cell, at chemical potentials midway between those of the film's equilibria with its two neighbouring solids. In rev-vdW-DF2's tests of this slab with Cl, CO and an adatom, a finer k-mesh than the energies' moved an energy of adsorption by up to 0.01 eV (0.7%), a wider cell (where the site was the same) by 0.010 eV (0.5%), and more held layers by 0.11 eV (5.8%), where the percentages are of those energies' mean size.", "method": "Plane-wave PAW DFT in our DFT code. rev-vdW-DF2 made the structures and vibrations, from starts that learned potentials proposed, and r²SCAN+rVV10, optB88-vdW and RPBE are single points on those structures. optB88-vdW is close kin to rev-vdW-DF2, so their agreement shows little, and RPBE has no dispersion, so it binds large fragments too weakly. A star marks what is adsorbed. Each fragment is alone in its cell on a clean face, where a film that grows is crowded and rough. Energies are electronic, with no zero-point energy unless they say so. The slab is Mo30Si24, with its lowest 21 atoms held, in a cell of 1.01 nm² by 25 Å, with a dipole correction. Its k-mesh is 2×2 shifted for structures and 3×3 for energies, which are extrapolated from a Gaussian smearing of 0.2 eV. Each energy had a search for lower electronic states. rev-vdW-DF2's also tested for a magnet, and the other methods have spin only where it found one. Wavenumbers are with the slab held still, so by the reduced mass the stretch of a bond to one of its atoms is too low, by up to about half where that atom is much the lighter. Reactants and products are each at their lowest found, and apart, from runs that aren't among those timed here. For a metal complex that any cycle doses, a whole silane, H2, O2, O3 and N2O, that is only among the forms in which it lands from the gas. Atoms count as bonded within 1.22 times the sum of their covalent radii plus 0.1 Å, and hollows of different stacking aren't told apart.", "search": "The learned potential PET-MAD began 36 scans and 80 guesses with the bonds half made, and refined the lowest, which it also tried at 24 other places. Another learned potential climbed from 32 copies of the lowest tops. DFT tried 2 of the lowest paths, and a lower one may exist. Moves between sites and conformers are taken to be faster than the step. One calculator jumped between all these structures, which is the likely cause of any warning on its trajectory's energy.", "known_errors": ["Against 15 barriers of small molecules on Ru, Rh, Ir and NiAl, derived from measurements (three are those of functionals that match molecular beams, one of them RPBE), the mean absolute error was 0.41 eV (46% of the mean size) in rev-vdW-DF2, 0.50 (55%) in r²SCAN+rVV10, 0.35 (39%) in optB88-vdW and 0.16 (18%) in RPBE. On average rev-vdW-DF2 put the 7 from the gas 0.56 eV (77%) too low, the 5 splittings on the surface 0.29 eV (31%) too low and the 3 recombinations 0.28 eV (22%) too high. In rev-vdW-DF2, 29 differences between them of over 0.2 eV (0.87 on average) were 58% off, and 86% had the right sign. So rev-vdW-DF2 missed our pass mark (0.2 eV and 25%, with differences under 50% off and 85% right in sign). RPBE met it. Trends between faces are barely tested. No measured case had a halogen, a precursor or a large ligand, or was on Mo or a silicide.", "In all 26 whole reactions that were checked against tabulated enthalpies (of metal halides, carbonyls and RuO₄), all four methods put the way from the gaseous precursor to the film too far uphill, by a mean 1.6 to 1.9 eV a molecule (47% to 57% of the mean size). Their spread doesn't show this error, and how it's shared among the steps is unknown.", "A random 162 steps were searched again on PET-MAD alone, about three times as hard and from another seed. In rev-vdW-DF2 its top was over 0.1 eV lower (about 14% of a typical barrier) in 24, and that much higher in 11. Only 10 of the lower ones were converged saddles that lead to the products, and those were at most 0.5 eV lower.", "As a test of the program alone, VASP made r²SCAN+rVV10 single points on the same structures for 1099 steps of smaller fragments without spin. Its barriers differed from our DFT code's by a mean 0.004 eV (0.6% of their mean size), and by at most 0.03."], "outcome": "The top is a saddle that was converged on DFT's forces, with a negative curvature along its mode. DFT relaxations from its two sides gave the structures before and after it. Those could stop at 0.05 eV/Å, so either may be a shelf and no true minimum.", "top_above_the_reactants_eV": {"rev-vdW-DF2": 1.67, "r²SCAN+rVV10": 1.7, "optB88-vdW": 1.55, "RPBE": 1.67, "range": "0.15 eV, 9% of their mean size (0.15 eV without RPBE)"}, "reaction_energy_eV": {"rev-vdW-DF2": -0.33, "r²SCAN+rVV10": -0.37, "optB88-vdW": -0.28, "RPBE": -0.5, "range": "0.22 eV, 59% of their mean size (0.09 eV without RPBE)", "signs": "agree"}, "rates": {"about": "By transition-state theory, at kT/h over the highest in free energy of the top and the two sides, with no tunnelling, diffusion or count of equivalent paths. Where two fragments meet, a constant is per site, and is to be multiplied by both coverages. The adsorbate's atoms vibrate harmonically on a rigid slab, with imaginary modes and those under 50 cm⁻¹ raised to that, which understates the entropy of what is loosely bound.", "°C": [200, 300, 400], "forward": {"rev-vdW-DF2_zero_point_change_to_the_top_eV": -0.01, "rev-vdW-DF2_prefactor_over_the_top_at_300_°C_per_s": "2.7e+13", "log10_rate_constant_per_s": {"rev-vdW-DF2": [-4.2, -1.1, 1.1], "r²SCAN+rVV10": [-4.6, -1.4, 0.8], "optB88-vdW": [-2.9, -0.1, 2.0], "RPBE": [-4.3, -1.2, 1.0], "range": [1.7, 1.3, 1.2], "range_without_RPBE": [1.7, 1.3, 1.2]}}, "backward": {"rev-vdW-DF2_zero_point_change_to_the_top_eV": 0.01, "rev-vdW-DF2_prefactor_over_the_top_at_300_°C_per_s": "5.3e+12", "log10_rate_constant_per_s": {"rev-vdW-DF2": [-8.6, -4.9, -2.2], "r²SCAN+rVV10": [-9.5, -5.6, -2.9], "optB88-vdW": [-6.8, -3.4, -1.0], "RPBE": [-10.5, -6.4, -3.6], "range": [3.7, 3.0, 2.6], "range_without_RPBE": [2.7, 2.2, 1.9]}}}, "in_rev-vdW-DF2": {"apart": {"MoOCl4*": "Mo to 3 Mo and 3 Si; Cl to 2 Mo (×2); Cl to 1 Si; O to 1 Si", "SiH3*": "Si to 2 Mo; H to 1 Mo", "MoOCl3*": "Mo to 3 Mo and 3 Si; Cl to 2 Mo (×2); O to 1 Si", "SiH3Cl*": "Si to 2 Mo; H to 1 Mo (×2)"}, "along_the_path": {"before": {"eV_against_the_top_on_the_structures_mesh": -0.84, "parting_Mo1–Cl2_Å": 2.57, "forming_Cl2–Si7_Å": 3.31, "bonded": "Mo to 1 Mo and 2 Si; Cl to 1 Si; Cl to 1 Mo; O to 2 Mo and 1 Si; Si to 2 Mo; H to 1 Mo"}, "top": {"eV_against_the_top_on_the_structures_mesh": 0.0, "parting_Mo1–Cl2_Å": 3.54, "forming_Cl2–Si7_Å": 2.57, "bonded": "Mo to 1 Mo and 2 Si; Cl to 1 Si (×2); O to 2 Mo and 1 Si; Si to 2 Mo; H to 1 Mo"}, "after": {"eV_against_the_top_on_the_structures_mesh": -1.08, "parting_Mo1–Cl2_Å": 5.52, "forming_Cl2–Si7_Å": 2.1, "bonded": "Mo to 1 Mo and 2 Si; Cl to 1 Si; O to 2 Mo and 1 Si; Si to 2 Mo; H to 1 Mo; H to 1 Mo and 1 Si"}}, "at_the_top": {"bonds_to_the_slab_Å": {"Mo1–Mo(s)": [2.39], "Mo1–Si(s)": [2.75, 2.91], "Cl2–Si(s)": [2.3], "Cl3–Si(s)": [2.33], "O6–Si(s)": [1.78], "O6–Mo(s)": [2.12, 2.18], "Si7–Mo(s)": [2.56, 2.73], "H10–Mo(s)": [1.79]}, "own_bonds_Å": {"Mo1–Cl3": 2.48, "Mo1–Cl4": 2.32, "Mo1–Cl5": 2.3, "Mo1–O6": 2.15, "Cl2–Si7": 2.57, "Si7–H8": 1.49, "Si7–H9": 1.5, "Si7–H10": 1.7}, "bader_charge_e": -2.33, "bader_charges_e": {"Mo1": 1.3, "Cl2": -0.66, "Cl3": -0.59, "Cl4": -0.52, "Cl5": -0.47, "O6": -1.33, "Si7": 1.71}, "work_function_eV": {"clean": 4.92, "with_it": 5.45}, "d_band_centre_of_the_bonded_atoms_when_clean_eV": -0.32, "moment_of_the_cell_μB": 0.54, "largest_move_of_a_slab_atom_Å": 0.35, "wavenumbers_cm-1": "48i 48 56 71 87 104 108 118 130 143 155 164 189 220 269 285 326 357 393 434 445 509 525 680 826 880 1226 1590 2105 2147", "structure_Å": "Mo1 0.00 0.00 1.45; Cl2 2.95 1.72 2.38; Cl3 -0.24 2.31 2.32; Cl4 -2.06 -0.41 2.44; Cl5 1.58 -1.39 2.38; O6 -0.22 -1.69 0.14; Si7 5.17 2.50 1.34; H8 5.92 1.68 2.34; H9 4.72 3.78 1.97; H10 6.65 3.17 0.88; Mo(s) -0.04 0.21 -0.93; Si(s) 0.36 2.54 0.08; Si(s) 2.32 0.95 0.31; Si(s) 0.90 -2.60 -0.91; Mo(s) -2.00 -1.90 -0.98; Mo(s) 6.43 3.46 -0.88; Mo(s) 4.55 1.50 -0.93"}}, "notes": ["Past the top further bonds part, to give MoOCl3* + SiH2Cl* + H*, so the path doesn't end at the equation's products, and any backward rate follows only from detailed balance."], "doubts": ["Some of these results are doubtful; see the notes after them."], "notes_on_the_results": {"doubts": ["MoOCl3* is 0.71 eV higher in rev-vdW-DF2 in the lowest pose found with no bond past the usual limit."]}, "run_times": ["a search for a fragment's poses with the learned potential PET-MAD (60 atoms): 1,306 s on 16 vCPUs (Intel Xeon).", "a search for a step's saddles with the learned potential PET-MAD (64 atoms): 3,094 s on 16 vCPUs (AMD EPYC).", "rev-vdW-DF2 search for a saddle and its ends in our DFT code, with the learned potential PET-MAD choosing the steps, 2 runs (64 atoms): 742 to 3,372 s each on 16 vCPUs (Intel Xeon).", "rev-vdW-DF2 relaxation of a slab in our DFT code (54 atoms): 20 s on 16 vCPUs (AMD EPYC).", "rev-vdW-DF2 single point on a slab in our DFT code, with a search for lower electronic states, 3 runs (54 to 64 atoms): 17 to 603 s each on 16 vCPUs (AMD EPYC, Intel Xeon).", "r²SCAN+rVV10 single point on a slab in our DFT code, with a search for lower electronic states, 2 runs (54 to 64 atoms): 51 to 809 s each on 16 vCPUs (AMD EPYC, Intel Xeon).", "optB88-vdW single point on a slab in our DFT code, with a search for lower electronic states, 2 runs (54 to 64 atoms): 41 to 878 s each on 16 vCPUs (Intel Xeon).", "RPBE single point on a slab in our DFT code, with a search for lower electronic states, 2 runs (54 to 64 atoms): 41 to 148 s each on 16 vCPUs (AMD EPYC, Intel Xeon).", "searches for saddles and their ends with a learned potential, and not DFT (64 atoms): 22 s on one shared H100.", "rev-vdW-DF2 force constants of an adsorbate by finite differences in our DFT code, 2 runs (64 atoms): 291 to 1,059 s each on 16 vCPUs (AMD EPYC, Intel Xeon)."]}